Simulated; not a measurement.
{"formula": "Cu2Se3S", "space_group": "Pm", "property": "relaxed structure and formation energy", "method": {"name": "r²SCAN", "program": "dft", "known_error": "On compounds other than oxides and halides in our tests, it missed measured formation enthalpies by 0.06 eV per atom and volumes by 1.6% on average. Its competing phases and elements may have used any of our builds. Put on one zero, their energies agreed within 0.13 meV per atom in nine of ten, but about one magnetic run in fifty ended in another state."}, "notes": ["A learned potential took the relaxation's first steps, and DFT finished it. No distortion of lower symmetry was looked for, except any that an order of spins or orbitals brings, so the crystal may be unstable against one.", "The hull is built from a list of measured and predicted phases of these elements, in the same method. Most of those were relaxed by a learned potential and then loosely by DFT, which in a few left the potential's cell as it was.", "In our tests the cohesive energies of 22 transition metals missed by 0.4 eV per atom on average, and a compound carries its elements' errors in proportion.", "The states at the Fermi level are averaged over about 0.1 eV.", "A label such as Cu1 counts that element's sites, in the structure's order.", "The formation energy is relative to fcc Cu, trigonal Se and orthorhombic S₈.", "Our list of phases has no other structure of this formula, so none was compared."], "structure": {"cell": {"a": 4.94, "b": 3.724, "c": 6.126, "beta": 89.94}, "sites": [["Cu", "1a", 0, 0, 0], ["Cu", "1b", 0.4728, 0.5, 0.4776], ["Se", "1a", 0.1667, 0, 0.6044], ["Se", "1a", 0.7932, 0, 0.3736], ["Se", "1b", 0.6597, 0.5, 0.8827], ["S", "1b", 0.3018, 0.5, 0.097]], "relaxed_in": "r²SCAN", "before_relaxation": {"source": "a calculated one from the Open Quantum Materials Database", "space_group": "Pm", "cell": {"a": 4.952, "b": 3.752, "c": 6.15, "beta": 90.07}, "sites": [["Cu", "1a", 0, 0, 0], ["Cu", "1b", 0.4752, 0.5, 0.48], ["Se", "1a", 0.1697, 0, 0.6073], ["Se", "1a", 0.7926, 0, 0.3739], ["Se", "1b", 0.66, 0.5, 0.8838], ["S", "1b", 0.3006, 0.5, 0.0992]]}}, "values": {"formation_energy_eV_per_atom": -0.134, "energy_above_hull_meV_per_atom": 34, "cohesive_energy_eV_per_atom": 3.19, "band_gap_eV": 0.0, "states_at_fermi_level_per_eV_per_atom": 0.46, "unenhanced_sommerfeld_coefficient_mJ_per_K2_per_mol_of_atoms": 1.08, "density_g_per_cm3": 5.84, "volume_Å3_per_atom": 18.78, "magnetic_order": "none", "dimensions_of_bonding": 3, "is_polar": true, "nearest_neighbours_Å": {"Se–S": 2.2, "Se–Se": 2.33, "Cu–S": 2.46}, "neighbours": {"Cu1": "2 S at 2.46 Å and 4 Se (1 at 2.51, 1 at 2.56 and 2 at 2.61 Å) [CuS₂Se₄ octahedron, angles 85 to 98°]", "Cu2": "1 S at 2.48 Å and 5 Se (2 at 2.52, 2 at 2.53 and 1 at 2.65 Å) [CuSSe₅ octahedron, angles 85 to 95°]", "Se1": "1 Se at 2.33 Å and 3 Cu (2 at 2.52 and 1 at 2.56 Å)", "Se2": "1 Se at 2.33 Å and 3 Cu (1 at 2.51 and 2 at 2.53 Å)", "Se3": "1 S at 2.20 Å and 3 Cu (2 at 2.61 and 1 at 2.65 Å)", "S": "1 Se at 2.20 Å and 3 Cu (2 at 2.46 and 1 at 2.48 Å)"}, "shortest_distances_of_other_pairs_Å": {"Cu–Cu": 3.72}, "lowest_mixture_of_other_formulas": [{"formula": "Cu3Se2S", "space_group": "Cmcm", "share_of_atoms": 0.5, "formation_energy_eV_per_atom": -0.239, "structure_is_from": "OQMD"}, {"formula": "Se", "share_of_atoms": 0.333}, {"formula": "CuS", "space_group": "R-3m", "share_of_atoms": 0.167, "formation_energy_eV_per_atom": -0.293, "structure_is_from": "our own calculations"}], "energy_above_that_mixture_meV_per_atom": 34}, "notes_on_the_results": {"notes": ["The CuS in the mixture lies 8 meV per atom below a measured form, which is in space group P6_3/mmc (COD 9009723).", "The relaxed crystal is itself among the listed phases, one from OQMD.", "No lower state came from starting with parallel or opposed spins."]}, "run_times": {"relaxation_and_ground_state": ["The learned potential PET-MAD, first guess at the structure, which DFT may not use (6 atoms): 15 s on 4 vCPUs (AMD EPYC).", "r²SCAN single point, 9 runs (6 atoms): from 13 s (280 k-points, light settings) to 50 s (720 k-points) on 4 vCPUs (AMD EPYC), summing to 3.4 min.", "r²SCAN single point, 4 runs (12 atoms, spin-polarised, light settings): from 11 s (150 k-points) to 18 s (144 k-points) on 16 vCPUs (AMD EPYC), summing to 55 s.", "r²SCAN relaxation, 2 runs (6 atoms): 15 s (320 k-points, 6 steps) and 17 s (720 k-points, 5 steps) on 16 vCPUs (AMD EPYC).", "r²SCAN single point with band energies (6 atoms, 400 k-points, bands at 533 k-points): 13 s on 16 vCPUs (AMD EPYC).", "Together these used 41 vCPU-minutes."]}}